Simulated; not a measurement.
{"material": "amorphous Ge₄₈In₁₁S₂₅Se₁₆", "nominal_atomic_percent": {"Ge": 48.0, "In": 11.0, "S": 25.0, "Se": 16.0}, "how_its_cells_were_made": "A learned potential (a NEP) cooled 6 melts of about 100 atoms (starting temperature 1200 K) at 0.7 K/ps, under 0.3 GPa, and another, PET-MAD, annealed them. VASP, in r²SCAN+rVV10 without spin, then relaxed each glass's atoms and volume at 0 K. The melts were cooled under a load, which was chosen to bring six trial glasses near their measured densities. So fast a quench leaves more disorder than a real glass has, and the composition may really crystallise or unmix.", "cell": "Number 6 of 6. One cell's values scatter about the glass's.", "atoms_in_the_cell": {"Ge": 49, "In": 12, "S": 25, "Se": 16}, "structure": {"method": "A learned potential's quench, last relaxed in r²SCAN+rVV10 by our DFT code.", "cubic_cell_side_angstrom": 13.51, "positions_angstrom": {"Ge": [[1.13, 8.86, 11.36], [10.35, 13.07, 0.81], [7.86, 6.04, 7.24], [4.63, 10.82, 3.24], [4.94, 11.14, 0.81], [7.3, 5.84, 3.15], [0.44, 5.06, 11.56], [6.95, 1.55, 6.74], [6.09, 12.1, 4.74], [10.42, 9.41, 0.6], [4.03, 4.48, 11.69], [4.84, 0.47, 5.92], [11.4, 11.08, 8.83], [7.81, 0.77, 8.9], [5.84, 4.11, 4.34], [9.88, 9.43, 4.54], [2.61, 11.43, 13.29], [12.55, 2.45, 0.96], [10.18, 13.24, 8.91], [2.26, 11.17, 3.81], [7.8, 9.42, 9.31], [8.51, 12.2, 4.17], [1.24, 7.08, 13.02], [0.05, 1.52, 7.31], [10.73, 6.11, 2.41], [1.35, 12.82, 7.18], [1.58, 9.01, 4.9], [8.44, 3.13, 1.08], [11.41, 7.62, 5.61], [8.32, 9.97, 12.65], [10.35, 6.05, 7.33], [0.31, 10.6, 8.12], [10.14, 5.85, 13.5], [7.15, 2.32, 3.14], [0.09, 10.98, 12.09], [12.7, 6.31, 3.95], [7.26, 1.66, 12.96], [1.51, 7.02, 3.37], [6.53, 3.99, 6.76], [10.73, 2.14, 5.05], [12.94, 9.58, 5.93], [4.88, 7.77, 11.53], [6.43, 13.14, 0.71], [8.46, 1.13, 4.83], [6.89, 2.41, 10.56], [8.6, 11.83, 10.88], [4.46, 4.08, 8.19], [3.89, 2.62, 4.9], [13.14, 4.04, 6.81]], "In": [[4.09, 5.95, 2.52], [11.11, 8.2, 10.48], [4.91, 10.86, 8.64], [1.36, 6.54, 7.27], [12.79, 10.57, 1.39], [7.18, 5.93, 13.27], [3.63, 1.83, 1.23], [9.99, 3.7, 10.28], [5.51, 8.67, 5.97], [11.36, 1.29, 10.65], [1.32, 1.11, 11.39], [13.26, 0.92, 3.59]], "S": [[5.51, 0.64, 2.58], [11.37, 10.72, 11.15], [11.58, 7.67, 13.02], [6.67, 10.83, 6.56], [0.04, 2.27, 9.51], [3.53, 6.68, 13.15], [9.23, 0.16, 12.33], [8.52, 8.16, 11.22], [11.99, 10.59, 4.0], [4.88, 8.62, 3.5], [12.99, 4.13, 4.5], [9.57, 8.19, 2.4], [8.29, 12.21, 1.75], [0.07, 8.01, 9.57], [12.71, 0.79, 12.79], [6.59, 7.57, 8.36], [9.39, 4.88, 3.77], [1.83, 13.09, 4.96], [4.67, 2.49, 9.92], [1.94, 3.48, 12.49], [10.34, 1.79, 1.7], [11.11, 5.85, 9.49], [10.02, 9.27, 8.27], [2.79, 3.45, 6.74], [0.87, 12.31, 10.41]], "Se": [[6.41, 12.77, 10.21], [5.36, 3.49, 0.24], [3.06, 9.17, 6.87], [3.29, 5.85, 9.27], [7.53, 4.71, 10.48], [10.55, 3.61, 7.17], [6.18, 9.2, 0.08], [1.31, 12.31, 1.87], [3.47, 0.21, 12.67], [11.38, 0.32, 6.77], [11.83, 4.2, 12.77], [1.25, 8.58, 1.46], [2.21, 2.82, 3.15], [3.64, 13.33, 7.95], [7.63, 7.3, 5.15], [3.36, 9.58, 10.85]]}}, "density": {"method": "The volume that VASP's r²SCAN+rVV10 gave after the learned potential's quench.", "known_error": "It was about 4% under the measured density in 32 chalcogenide glasses and films.", "g_per_cm3": 4.71}, "thermal_conductivity": {"method": "Calculated by the harmonic theory of Allen and Feldman, in r²SCAN+rVV10 without spin, by our plane-wave PAW DFT code. That relaxed the cell's atoms again at its volume, to 0.003 eV/Å, and found its force constants by perturbation theory, at 300 eV and Γ. They were interpolated to 4×4×4 wavevectors. The long-ranged forces of the Born charges are left out in this cell, and the levels there are smeared by 0.05 eV. A mode's diffusivity sums its couplings to the others by the heat flux, and we gave that sum's delta function a Gaussian's standard deviation of 0.47 meV, which is four spacings of the lower half of the modes. The modes have Bose–Einstein statistics, and the structure is frozen at every temperature. Anharmonicity, the long free paths of sound waves, any electrons' heat and a film's interfaces are left out.", "known_error": "It usually reads low, and it failed its check on changes. For about 35 chalcogenide glasses and films at room temperature, it gave a median of about 0.75 of the measured value, and 0.6 to 1.15 for eight in ten. Most bulk selenides read about 0.7, as did Ge₂Sb₂Te₅, the best-measured film, while one laboratory's films and two Te-rich glasses mostly read high. It followed the changes among bulk Ge–Ga–Se glasses, but among like tellurides it did worse than assuming none. Other temperatures are unchecked, and many such glasses soften or crystallise below 600 K.", "at_300_k_w_per_m_k": 0.232, "along_x_y_and_z_at_300_k_w_per_m_k": [0.229, 0.236, 0.231], "by_temperature_w_per_m_k": {"100 K": 0.198, "150 K": 0.217, "200 K": 0.226, "250 K": 0.23, "300 K": 0.232, "400 K": 0.235, "500 K": 0.236, "600 K": 0.236}, "notes_on_the_results": {"cautions": ["Its response to a field was very uneven, or off by over 10% by the program's estimate, so it was run again without the field."]}}, "run_times": ["r²SCAN+rVV10 relaxation, perturbation theory with a field and Allen–Feldman sums in our DFT code (102 atoms): 833 s on 16 vCPUs (AMD EPYC).", "r²SCAN+rVV10 relaxation, perturbation theory and Allen–Feldman sums in our DFT code (102 atoms): 681 s on 16 vCPUs (AMD EPYC)."]}